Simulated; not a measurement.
{"reaction": "Ge(iBu)Cl3 → GeCl3 + iBu", "what": "Loss of iBu from trichloro(isobutyl)germane as a radical, in the gas", "ligands": {"iBu": "isobutyl"}, "about": "Each species is calculated as one uncharged molecule in vacuum, in its lowest form found, whatever its form in a real solid, liquid or vapour. Molecules are chosen to fill series, and some have never been made.", "series": ["Loss of iBu from M(iBu)Cl3 as a radical, in the gas", "Loss of X from GeCl3X as a radical, in the gas", "Loss of iBu from Ge(iBu)Z3 as a radical, in the gas"], "method": {"program": "The DFT code, in Gaussian basis sets, with all electrons and scalar relativity (X2C).", "structures": "Shapes, conformers and spins were searched with the learned potential OrbMol-v2. The lowest few of each spin were then relaxed in PBE0-D3(BJ), which also gave the harmonic vibrations. That used x2c-TZVPPall on C and H, and the energies' basis on other atoms.", "energies": "Single points on those structures, each with a search for lower electronic states, in x2c-TZVPPall (quadruple zeta from K on) with added diffuse functions, and with no counterpoise correction. Open shells are unrestricted, and so is a singlet where that lowers it. Each species has the spin that is lowest in ωB97M-V, which is the main method. ωB97M(2) is a double hybrid.", "CCSD(T)": "On restricted Hartree–Fock orbitals, in x2c-TZVPPall, plus MP2's change on going to x2c-QZVPPall with added diffuse functions. Hf to Hg instead have cc-pwCVTZ-PP and cc-pwCVQZ-PP, with core potentials. The valence is correlated, with any shells just under it, and the rest is frozen. It isn't extrapolated to a complete basis.", "thermal_terms": "An ideal gas at 1 bar, of rigid rotors with PBE0-D3(BJ)'s unscaled harmonic vibrations. The entropy of modes under about 100 cm⁻¹ is damped by Grimme's formula. Only one conformer counts, so entropies and free energies of floppy molecules are rough. All the methods share these terms, and the spin–orbit shift.", "charges_and_bond_orders": "Intrinsic charges and spin populations come from the DFT code's own form of intrinsic atomic orbitals, and bond orders are Wiberg–Mayer indices in similar orbitals.", "spin_orbit_coupling": "Only degenerate radicals' first-order lowering is counted, from their PBE0 orbitals, or for a free atom from the DFT code's built-in PBE atom."}, "check_against_measurements": "On 36 measured main-group bond enthalpies (nearly all to H, halogens or alkyls, and none of them to Ga or In), ωB97M-V is off by a mean of 10 kJ/mol (3.1%), and passes the marks that were set beforehand. Its changes between like molecules are 18% off, and 40 of the 40 clear ones have the right sign. The other methods' mean errors are PBE0-D3(BJ) 4.7% on 39, r²SCAN-D4 5.4% on 39, ωB97M(2) 3.3%, CCSD(T) 3.3% on 38. Cases that the two ωB97M functionals were probably fitted to don't count for those.", "check_of_the_search": "Of 139 random reactions that were searched again, with 2.5 times the effort and other random starts, 0 of 263 species and 2 of 32 saddles came out over 4 kJ/mol lower. The largest fall in a barrier was 41 kJ/mol (13%). The reaction enthalpies moved by a mean of 0.1 kJ/mol (0.04%). That leaves out 1 whose repeat hadn't ended.", "products_less_reactants": {"enthalpy_at_298_K_kJ_per_mol": {"ωB97M-V": 321.2, "PBE0-D3(BJ)": 310.1, "r²SCAN-D4": 290.9, "ωB97M(2)": 333.5, "CCSD(T)": 333.0}, "agreement": "The 5 values agree on its sign. They span 43 kJ/mol, or 13% of ωB97M-V's.", "its_parts_kJ_per_mol": {"ωB97M-V electronic energy": 335.3, "spin–orbit shift": 0.0, "PBE0-D3(BJ) zero-point energy": -16.5, "heating to 298 K": 2.4}, "PBE0-D3(BJ)_entropy_at_298_K_J_per_mol_K": 194, "ωB97M-V_Gibbs_energy_at_1_bar_kJ_per_mol": {"298 K": 263, "500 K": 222, "700 K": 180}, "D3(BJ)_dispersion's_part_of_PBE0's_value_kJ_per_mol": 17.3}, "the_broken_bond_in_PBE0-D3(BJ)": {"ligand": "iBu", "distances_Å": {"Ge–C": 1.935}, "bond_order": 0.88, "relaxed_force_constant_N_per_m": 254, "ligand's_intrinsic_charge_e": -0.13, "ligand's_Bader_charge_e": -0.2, "electronic_energy_to_part_the_unrelaxed_fragments_kJ_per_mol": 353, "their_relaxation_afterwards_kJ_per_mol": {"the rest": -1, "the ligand": -28}}, "ceilings_on_the_rate": {"method": "A rough ceiling, as no path was searched: the equilibrium constant, times the rate at which the two products would rejoin if every collision of hard spheres 5 Å across did so, and at most kT/h. A barrier to rejoining, a change of spin or the need to line up makes the real rate lower, perhaps by powers of ten. It's the forward rate alone, in the high-pressure limit, so a small molecule at a reactor's pressure can be far slower, and a surface far faster. The rates aren't checked against measurements, and an error of 10 kJ/mol changes one 8-fold at 300 °C. The methods share their entropies, whose error can be tenfold too, and isn't in the spread.", "200 °C": {"log10_of_the_rate_per_s": {"ωB97M-V": -15.3, "PBE0-D3(BJ)": -14.1, "r²SCAN-D4": -12.0, "ωB97M(2)": -16.7, "CCSD(T)": -16.6}, "spread_across_methods_in_powers_of_ten": 4.7, "in_ωB97M-V": {"set_by": "the products' parting", "ΔH_kJ_per_mol": 321, "log10_of_the_prefactor_of_exp(−ΔH/RT)_per_s": 20.1}}, "300 °C": {"log10_of_the_rate_per_s": {"ωB97M-V": -9.1, "PBE0-D3(BJ)": -8.1, "r²SCAN-D4": -6.3, "ωB97M(2)": -10.2, "CCSD(T)": -10.2}, "spread_across_methods_in_powers_of_ten": 3.9, "in_ωB97M-V": {"set_by": "the products' parting", "ΔH_kJ_per_mol": 320, "log10_of_the_prefactor_of_exp(−ΔH/RT)_per_s": 20.1}}, "400 °C": {"log10_of_the_rate_per_s": {"ωB97M-V": -4.7, "PBE0-D3(BJ)": -3.9, "r²SCAN-D4": -2.4, "ωB97M(2)": -5.7, "CCSD(T)": -5.6}, "spread_across_methods_in_powers_of_ten": 3.3, "in_ωB97M-V": {"set_by": "the products' parting", "ΔH_kJ_per_mol": 319, "log10_of_the_prefactor_of_exp(−ΔH/RT)_per_s": 20.0}}}, "species": [{"species": "Ge(iBu)Cl3", "name": "trichloro(isobutyl)germane", "formula": "C4H9Cl3Ge", "spin": "singlet", "starts_relaxed": {"by the learned potential": 24, "by DFT, until clearly higher": 2}, "in_PBE0-D3(BJ)": {"bonds_to_the_centre": [{"ligand": "iBu", "count": 1, "distances_Å": {"Ge–C": 1.935}, "bond_order": 0.88, "relaxed_force_constant_N_per_m": 254, "ligand's_intrinsic_charge_e": -0.13}, {"ligand": "Cl", "count": 3, "distances_Å": {"Ge–Cl": 2.138}, "bond_order": 0.87, "relaxed_force_constant_N_per_m": 248, "ligand's_intrinsic_charge_e": -0.3}], "angles_degrees": {"C–Ge–Cl": [110, 112, 114], "Cl–Ge–Cl": [106, 107]}, "centre's_charge_e": {"intrinsic": 1.02, "Bader": 1.84}, "dipole_moment_D": 3.32, "highest_filled_level_eV": -8.79, "orbital_gap_eV": 7.49, "zero_point_energy_kJ_per_mol": 332.5, "entropy_at_298_K_J_per_mol_K": 455, "strongest_harmonic_infrared_bands_[cm⁻¹,km/mol]": [[418, 20], [429, 168], [3042, 40], [3118, 41], [3127, 51]], "atoms_Å": "Ge 0.000 0.000 0.000; C 2.204 -1.662 1.889; C 2.354 -1.705 0.377; C 3.075 -2.972 -0.064; C 1.009 -1.616 -0.338; H 3.175 -1.773 2.374; H 1.771 -0.721 2.233; H 1.559 -2.473 2.239; H 2.957 -0.845 0.068; H 3.210 -3.002 -1.147; H 2.509 -3.861 0.229; H 4.061 -3.037 0.400; H 0.349 -2.440 -0.049; H 1.128 -1.651 -1.423; Cl -1.194 -0.094 1.771; Cl -1.342 0.394 -1.617; Cl 1.269 1.711 0.191"}}, {"species": "GeCl3", "name": "germanium trichloride", "formula": "Cl3Ge", "spin": "doublet", "⟨S²⟩_in_ωB97M-V": 0.754, "starts_relaxed": {"by the learned potential": 16, "by DFT, until clearly higher": 3}, "in_PBE0-D3(BJ)": {"bonds_to_the_centre": [{"ligand": "Cl", "count": 3, "distances_Å": {"Ge–Cl": 2.149}, "bond_order": 0.96, "relaxed_force_constant_N_per_m": 230, "ligand's_intrinsic_charge_e": -0.26}], "angles_degrees": {"Cl–Ge–Cl": [109]}, "centre's_charge_e": {"intrinsic": 0.78, "Bader": 1.49}, "centre's_intrinsic_spin_population": 0.59, "dipole_moment_D": 1.15, "highest_filled_level_eV": -7.64, "orbital_gap_eV": 2.95, "zero_point_energy_kJ_per_mol": 9.8, "entropy_at_298_K_J_per_mol_K": 336, "strongest_harmonic_infrared_bands_[cm⁻¹,km/mol]": [[128, 3], [162, 4], [379, 9], [418, 183]], "atoms_Å": "Ge 0.000 0.000 0.000; Cl 1.586 -1.138 -0.899; Cl 0.638 2.044 0.179; Cl -0.378 -0.783 1.965"}}, {"species": "iBu", "name": "isobutyl radical", "formula": "C4H9", "smiles": "[CH2]C(C)C", "spin": "doublet", "⟨S²⟩_in_ωB97M-V": 0.753}], "run_times": ["search over shapes, conformers and spins, with the learned potential OrbMol-v2, 3 runs (4 to 17 atoms): 15 to 87 s each on 4 vCPUs (AMD EPYC).", "PBE0-D3(BJ) relaxations and vibrations, in the DFT code (17 atoms): 296 s on 8 vCPUs (Intel Xeon).", "single points in four functionals, with PBE0's charges and bond orders, in the DFT code (17 atoms): 147 s on 8 vCPUs (AMD EPYC).", "PBE0-D3(BJ) relaxations and vibrations, in the DFT code, 2 runs (4 to 13 atoms): 43 to 241 s each on 4 vCPUs (AMD EPYC).", "single points in four functionals, with PBE0's charges and bond orders, in the DFT code, 2 runs (4 to 13 atoms): 35 to 41 s each on 4 vCPUs (AMD EPYC).", "CCSD(T) in a triple-zeta basis, and MP2 in a quadruple-zeta one, in the DFT code (17 atoms): 561 s on 16 vCPUs (Intel Xeon).", "CCSD(T) in a triple-zeta basis, and MP2 in a quadruple-zeta one, in the DFT code, 2 runs (4 to 13 atoms): 48 to 80 s each on 8 vCPUs (AMD EPYC).", "PBE0-D3(BJ) single points of the two unrelaxed fragments, in the DFT code (4 atoms): 9 s on 4 vCPUs (AMD EPYC)."]}